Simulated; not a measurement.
{"formula": "RbOs2O6", "space_group": "Fd-3m", "property": "the elastic constants, and the bulk, shear and Young's moduli, in a hybrid", "method": {"name": "small strains in a hybrid, starting from the crystal as relaxed in PBE0", "program": "dft", "run_in": "PBE0", "in_general": "The crystal is strained slightly along each independent direction, in the hybrid that relaxed it and its own magnetic order. Each cell's atoms are relaxed on a coarse k-mesh, and r²SCAN's change of stress on a fine one corrects for that, except in a magnetic or correlated insulator, or where a strain nearly closes r²SCAN's gap. The moduli are Hill's means at 0 K. The DFT code relaxes the crystal and each strained cell's atoms, and gives the stresses. Our own scripts combine them and fit the constants.", "caveats": ["Those differ slightly, which adds to the error of any difference between the runs, and can by itself fail a check."]}, "caution": "Some of these results are doubtful; see the notes after them.", "structure": {"origin_choice": 2, "cell": {"a": 10.098}, "sites": [["Rb", "8a", 0.125, 0.125, 0.125], ["Os", "16d", 0.5, 0.5, 0.5], ["O", "48f", 0.4344, 0.125, 0.125]], "relaxed_in": "PBE0", "starting_structure": "a measured one from the Crystallography Open Database"}, "values": {"bulk_modulus_in_GPa": null, "shear_modulus_in_GPa": null, "Young's_modulus_in_GPa": null}, "notes_on_the_results": {"notes": ["There are no reliable elastic constants in PBE0. A strained cell lies 17.5 meV per atom lower than it would if its stress were linear in the strain, so the stresses give no reliable elastic constants. That can happen where a strain lets an open shell's orbitals or spins settle into another state, or where the crystal is near an instability.", "A linear fit to the stresses all the same gives, in GPa, C₁₁ = 223, C₁₂ = 94.0, C₄₄ = 77.1 (atoms relaxed under strains of about 2%, averaged over magnetic domains). Hill's mean of those gives a bulk modulus of 137 GPa and a shear modulus of 71.7 GPa. These numbers may be far off, and don't count as results."], "on_the_method": {"caveats": ["Its ground state is ferrimagnetic by opposed spins, unequal in size or number, on sites that are all alike in the starting structure."]}}, "run_times": {"this_calculation": ["r²SCAN relaxation in a fixed cell for the elastic constants, 10 runs (36 atoms, 384 k-points, spin-polarised): from 14 min (7 steps) to 1.9 h (14 steps) on 16 vCPUs, summing to 7.9 h.", "PBE0 relaxation in a fixed cell for the elastic constants (36 atoms, 8 k-points, spin-polarised, 6 steps): 17 min on 16 vCPUs (AMD EPYC).", "PBE0 relaxation in a fixed cell for the elastic constants, 4 runs (36 atoms, 8 k-points, spin-polarised): from 4.3 min (9 steps) to 8.4 min (10 steps) on 16 vCPUs, summing to 26 min.", "r²SCAN single point for the elastic constants, 14 runs (36 atoms, spin-polarised): from 94 s (8 k-points) to 3.3 min (18 k-points) on 4 vCPUs (Intel Xeon), summing to 30 min.", "r²SCAN single point for the elastic constants, 4 runs (36 atoms, 18 k-points, spin-polarised): 15 to 19 s each on 16 vCPUs (AMD EPYC), summing to 67 s.", "r²SCAN single point for the elastic constants, 10 runs (36 atoms, 384 k-points, spin-polarised): 4.7 to 26 min each on 16 vCPUs, summing to 94 min.", "PBE0 single point for the elastic constants, 4 runs (36 atoms, 18 k-points, spin-polarised): 94 s to 2.4 min each on 32 vCPUs (AMD EPYC), summing to 8.0 min.", "Together these used 170 vCPU-hours."]}}